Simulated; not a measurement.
{"formula": "MgHfZnIn", "space_group": "Pmmm", "property": "orbital make-up of the electronic states", "method": {"name": "r²SCAN, with Löwdin's projections of the states", "program": "our DFT code", "known_error": "In our tests on 61 crystals, our DFT code and VASP agreed within 0.05 eV on a centre and 1 point on a share nine times in ten, but another choice of orbitals often changes a share by 10 to 60% of itself, and typically moves a centre by 0.1 eV, or by 0.3 for an early metal's d and 0.7 for a metal's p."}, "notes": ["Our DFT code projects the states on free atoms' orbitals, made orthogonal by Löwdin's method, and our own script averages over energy, so counts and shares are approximate.", "A shell's centre is the mean energy of the middle 80% of its filled states, over all its element's atoms, and its marks are the means around their 10% and 90% points. Its count includes its share of the bonds, so a formally empty shell has one too.", "In our tests against measurement (in arXiv:1505.05245 and arXiv:2007.11150), r²SCAN put the d states of Zn and Cd 1.6 to 3.2 eV too high.", "Energies are from the Fermi level, and states are counted down to −17 eV. A shell may have gaps between its marks, so its centre is a mean and needn't be a level. Weight in a distant band can pull a mark far out, and the centre too.", "Densities of states are of both spins, and are converged to about 5%, except beside narrow peaks and in dips. Those at the Fermi level are averaged over about 0.1 eV, so beside a steep edge they take in its tail.", "The rest of the states lies in shells that aren't named, such as most elements' outer s, or in no orbital, as between the atoms. Most metals' empty p shells aren't projected on, so their neighbours' counts and shares take in part of that weight.", "These states are calculated without spin–orbit coupling, which would split Hf 5d and In 5p."], "values": {"filled_shells": {"Hf 5d": {"electrons_per_atom": 3.7, "centre_eV": -1.78, "lower_mark_eV": -5.2, "upper_mark_eV": -0.4}, "Zn 3d": {"electrons_per_atom": 9.9, "centre_eV": -7.26, "lower_mark_eV": -7.4, "upper_mark_eV": -7.1}, "In 5s": {"electrons_per_atom": 1.3, "centre_eV": -6.19, "lower_mark_eV": -8.4, "upper_mark_eV": -3.0}, "In 5p": {"electrons_per_atom": 2.9, "centre_eV": -2.91, "lower_mark_eV": -6.3, "upper_mark_eV": -0.8}}, "states_at_the_fermi_level_per_eV_per_atom": 0.32, "mean_states_per_eV_per_atom_in_ranges_from_the_fermi_level": {"−1.5 to 0 eV": 0.54, "−0.3 to 0 eV": 0.33, "0 to 0.3 eV": 0.32, "0 to 1.5 eV": 0.34}, "shares_at_the_fermi_level_percent": {"Hf 5d": 69, "In 5p": 13, "Zn 3d": 1, "the rest": 16}, "states_at_the_fermi_level_per_eV_per_atom_of_its_element": {"Hf 5d": 0.87, "Zn 3d": 0.009, "In 5s": 0.006, "In 5p": 0.17}}, "structure": {"cell": {"a": 4.134, "b": 4.313, "c": 4.303}, "sites": [["Mg", "1a", 0, 0, 0], ["Hf", "1g", 0, 0.5, 0.5], ["Zn", "1f", 0.5, 0.5, 0], ["In", "1d", 0.5, 0, 0.5]], "relaxed_in": "r²SCAN", "starting_structure": "a calculated one from the Alexandria database"}, "ground_state": {"method": "r²SCAN", "program": "our DFT code", "energy_above_hull_meV_per_atom": 30, "magnetic_order": "none"}, "notes_on_the_results": {"notes": ["Within 1.5 eV of the Fermi level the density of states, per eV and atom and averaged over about 0.1 eV, is highest (0.70) at −0.85 eV. It stays above half of that from −2.68 to −0.23 eV, which reaches beyond those 1.5 eV. Within 1.5 eV of the Fermi level it is lowest (0.23) at +1.00 eV."]}, "run_times": {"this_property": ["Our DFT code, r²SCAN single point with density of states (4 atoms, 576 k-points, 3,600-point k-mesh for the density of states): 39 s on 4 vCPUs (AMD EPYC)."]}}